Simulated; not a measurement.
{"material": "amorphous Mg₀.₈Si₀.₂O₁.₂ on monolayer MoSe₂", "family": "amorphous insulators on monolayer channels", "design": {"channel": "MoSe2", "host": "Mg", "guest": "Si", "share": 0.2, "nitrogen": 0}, "what": "one cell of amorphous Mg₀.₈Si₀.₂O₁.₂", "formula": "Mg48O72Si12", "method": "Quenched from the melt with the learned potential PET-MAD, which also gave the vibrations, and relaxed with its cell in r²SCAN (our DFT code). The gap with vibrations is from one snapshot, so its difference from the gap at rest is noisy. A gap is at Γ. It passes over one filled level for every 20 anions, and up to as many empty ones that are spread over fewer than ten atoms. The optical permittivity is from r²SCAN in VASP.", "check_against_measurements": {"summary": "This method failed its check, against 20 barriers for holes by photoemission on MoS₂ and WS₂ of one or more layers. A change of insulator was 1.31 eV off (root mean square), where 0.5 was allowed and predicting no change gives 1.28. The values were 1.0 eV off, and the worst, one each of TiO₂ and ZnO, 2.5 eV. Three changes of channel on silica were 0.95 eV off, against 0.57. Six conduction edges by internal photoemission were from 0.4 eV too low to 1.4 eV too high. These figures are from before hydrogen was tethered to the anions in the melt. The channel's gap, which the barrier for electrons subtracts, is unchecked, as are the density, the permittivity and the bonds.", "properties": {}}, "caveats": ["By our own rule, a cell is partly crystallised if its cations' strongest Bragg peak is over half a perfect crystal's. Glassy ones have 0.15 to 0.4 of it, and some lie between.", "The hybrid's gaps of these glasses can miss those of real films by about 2 eV either way. Silica's is 9.9 eV against a measured 8.9 (Afanas'ev and Stesmans, 2000)."], "quench_ps": 14.4, "partly_crystallised": false, "density_g_cm3": 2.725, "optical_permittivity_zz": 2.603, "gap_ev": {"r2scan": 3.925, "hse06": 4.973, "dielectric_dependent_pbe0": 7.003, "dielectric_dependent_pbe0_with_vibrations": 6.6}, "cations": {"Mg": {"anions_around": 4.562, "median_bond_angstrom": 2.014}, "Si": {"anions_around": 4.0, "median_bond_angstrom": 1.629}}, "largest_force_left_ev_angstrom": 0.026, "structure_from_learned_potential": {"lattice_angstrom": [[11.768, 0.0, 0.0], [0.0, 11.768, 0.0], [0.0, 0.0, 11.768]], "sites_fractional": [["O", 0.367, 0.005, 0.8198], ["Mg", 0.4118, 0.8299, 0.789], ["Mg", 0.8388, 0.9652, 0.914], ["Si", 0.7211, 0.7889, 0.2606], ["O", 0.5556, 0.4894, 0.6213], ["O", 0.3653, 0.2428, 0.9603], ["O", 0.9909, 0.5481, 0.6201], ["O", 0.3602, 0.8941, 0.0759], ["Mg", 0.961, 0.4177, 0.5228], ["O", 0.9312, 0.2337, 0.0889], ["Mg", 0.1488, 0.4047, 0.9189], ["O", 0.6586, 0.2337, 0.0386], ["O", 0.8152, 0.3687, 0.9242], ["Mg", 0.538, 0.0063, 0.8984], ["O", 0.2079, 0.9998, 0.2928], ["O", 0.8407, 0.1339, 0.8348], ["Si", 0.3192, 0.7616, 0.0972], ["Si", 0.5758, 0.3918, 0.245], ["Mg", 0.4818, 0.2506, 0.0912], ["O", 0.2454, 0.4823, 0.3314], ["O", 0.4331, 0.6344, 0.4635], ["O", 0.1146, 0.3513, 0.5776], ["Mg", 0.4591, 0.7446, 0.3504], ["O", 0.0914, 0.561, 0.1744], ["O", 0.9735, 0.1102, 0.6456], ["Mg", 0.9298, 0.2479, 0.9238], ["O", 0.5662, 0.8522, 0.8409], ["O", 0.7903, 0.8102, 0.8843], ["Mg", 0.6936, 0.2369, 0.8715], ["Mg", 0.3555, 0.5595, 0.7526], ["Mg", 0.8033, 0.3453, 0.091], ["Mg", 0.7456, 0.7098, 0.4647], ["O", 0.749, 0.1387, 0.6228], ["Si", 0.9871, 0.5631, 0.0858], ["Mg", 0.9366, 0.8081, 0.3582], ["O", 0.9931, 0.0765, 0.2522], ["Mg", 0.3909, 0.0225, 0.1846], ["Mg", 0.7098, 0.4937, 0.8727], ["O", 0.9304, 0.6889, 0.055], ["Mg", 0.5776, 0.1678, 0.6505], ["O", 0.1833, 0.763, 0.0623], ["O", 0.835, 0.1957, 0.4062], ["Mg", 0.1919, 0.6604, 0.9276], ["Mg", 0.3839, 0.4778, 0.4303], ["Mg", 0.6487, 0.443, 0.4922], ["O", 0.2977, 0.4942, 0.6022], ["O", 0.567, 0.141, 0.8115], ["Si", 0.1423, 0.7988, 0.7574], ["O", 0.8733, 0.499, 0.1352], ["Mg", 0.0368, 0.1079, 0.0902], ["O", 0.8104, 0.6779, 0.2808], ["O", 0.8349, 0.3394, 0.5881], ["O", 0.8305, 0.5755, 0.7959], ["Mg", 0.4852, 0.2184, 0.4175], ["O", 0.6525, 0.6016, 0.9881], ["Mg", 0.7059, 0.2132, 0.3022], ["Mg", 0.1434, 0.5012, 0.6721], ["Mg", 0.493, 0.545, 0.0031], ["Mg", 0.8413, 0.5028, 0.315], ["Mg", 0.9744, 0.2422, 0.3116], ["O", 0.91, 0.7662, 0.5159], ["Mg", 0.8564, 0.9966, 0.1838], ["O", 0.2516, 0.8149, 0.8428], ["O", 0.6883, 0.7166, 0.6205], ["O", 0.6429, 0.2674, 0.4867], ["O", 0.5459, 0.255, 0.261], ["O", 0.2442, 0.193, 0.7166], ["O", 0.2152, 0.5248, 0.8297], ["O", 0.4058, 0.7031, 0.6888], ["Mg", 0.2227, 0.8838, 0.4351], ["Mg", 0.7705, 0.6348, 0.1065], ["O", 0.4136, 0.0767, 0.3462], ["O", 0.718, 0.3834, 0.2434], ["Si", 0.4065, 0.0067, 0.4682], ["O", 0.4787, 0.4839, 0.8357], ["Mg", 0.9314, 0.4525, 0.8289], ["O", 0.0512, 0.7526, 0.85], ["O", 0.4556, 0.2997, 0.6899], ["O", 0.6843, 0.7834, 0.1299], ["O", 0.624, 0.7688, 0.3547], ["O", 0.7217, 0.09, 0.1959], ["O", 0.0363, 0.8592, 0.2363], ["O", 0.1824, 0.3258, 0.06], ["O", 0.5156, 0.0747, 0.0809], ["O", 0.5148, 0.4253, 0.1255], ["Mg", 0.3023, 0.3158, 0.6125], ["O", 0.8037, 0.8919, 0.2981], ["Mg", 0.267, 0.1663, 0.3251], ["O", 0.1862, 0.0991, 0.0114], ["Mg", 0.2481, 0.0303, 0.6883], ["Mg", 0.9761, 0.9321, 0.5893], ["Si", 0.652, 0.0993, 0.0787], ["O", 0.4013, 0.8732, 0.4357], ["O", 0.0374, 0.3237, 0.8229], ["O", 0.9709, 0.4068, 0.3589], ["Mg", 0.2046, 0.6361, 0.2905], ["O", 0.5394, 0.453, 0.3613], ["O", 0.696, 0.0105, 0.9847], ["O", 0.3387, 0.2933, 0.4488], ["O", 0.6535, 0.365, 0.7761], ["O", 0.1652, 0.701, 0.6627], ["Si", 0.2615, 0.2128, 0.0464], ["Mg", 0.9027, 0.6959, 0.882], ["Mg", 0.7083, 0.8308, 0.7394], ["O", 0.7777, 0.5439, 0.4736], ["Mg", 0.0507, 0.6821, 0.5415], ["O", 0.028, 0.5178, 0.962], ["Mg", 0.8274, 0.6001, 0.6326], ["Mg", 0.2678, 0.9571, 0.9478], ["Mg", 0.1768, 0.3641, 0.4253], ["O", 0.0468, 0.9412, 0.4344], ["O", 0.4997, 0.0765, 0.5406], ["O", 0.2809, 0.0174, 0.5281], ["Mg", 0.0828, 0.2335, 0.6897], ["Mg", 0.6493, 0.7771, 0.9657], ["Si", 0.7768, 0.2372, 0.5238], ["O", 0.3394, 0.725, 0.2287], ["Mg", 0.5337, 0.6551, 0.5977], ["O", 0.1763, 0.7201, 0.4347], ["Mg", 0.2996, 0.6686, 0.5551], ["Si", 0.0735, 0.976, 0.3024], ["Si", 0.5332, 0.4085, 0.7309], ["O", 0.1148, 0.9172, 0.6922], ["Mg", 0.0289, 0.8246, 0.0747], ["Mg", 0.393, 0.1819, 0.8084], ["O", 0.9496, 0.9708, 0.0394], ["O", 0.1374, 0.261, 0.3026], ["Si", 0.8525, 0.0869, 0.7043], ["Mg", 0.153, 0.4036, 0.2107], ["O", 0.3282, 0.1835, 0.1643], ["O", 0.8355, 0.9502, 0.7054], ["O", 0.3727, 0.6666, 0.009]]}, "structure_after_r2scan": {"lattice_angstrom": [[11.82, -0.093, -0.193], [-0.093, 11.767, -0.362], [-0.193, -0.362, 11.65]], "sites_fractional": [["O", 0.3667, 0.0039, 0.8204], ["Mg", 0.4073, 0.8285, 0.7985], ["Mg", 0.8431, 0.961, 0.9106], ["Si", 0.7197, 0.7964, 0.2672], ["O", 0.5527, 0.4888, 0.6216], ["O", 0.3638, 0.2405, 0.959], ["O", 0.9938, 0.5479, 0.6086], ["O", 0.3547, 0.8952, 0.0784], ["Mg", 0.9627, 0.4103, 0.5153], ["O", 0.9367, 0.2427, 0.1026], ["Mg", 0.1426, 0.4051, 0.9131], ["O", 0.6654, 0.2341, 0.0417], ["O", 0.8141, 0.3635, 0.9223], ["Mg", 0.5402, 0.0096, 0.8926], ["O", 0.196, 0.0025, 0.298], ["O", 0.8439, 0.1351, 0.8403], ["Si", 0.3183, 0.7609, 0.0968], ["Si", 0.5792, 0.3912, 0.2459], ["Mg", 0.484, 0.2476, 0.0862], ["O", 0.2446, 0.4819, 0.3306], ["O", 0.4305, 0.6363, 0.4645], ["O", 0.1135, 0.3438, 0.5725], ["Mg", 0.4577, 0.7436, 0.3536], ["O", 0.0817, 0.5679, 0.1916], ["O", 0.9718, 0.1015, 0.649], ["Mg", 0.9375, 0.2536, 0.9339], ["O", 0.5663, 0.8517, 0.8401], ["O", 0.792, 0.8021, 0.8804], ["Mg", 0.6962, 0.2367, 0.8736], ["Mg", 0.354, 0.5611, 0.7582], ["Mg", 0.8023, 0.3476, 0.0927], ["Mg", 0.7428, 0.7033, 0.4614], ["O", 0.7528, 0.1428, 0.6257], ["Si", 0.987, 0.5688, 0.0903], ["Mg", 0.9335, 0.808, 0.3624], ["O", 0.9841, 0.0767, 0.2605], ["Mg", 0.4047, 0.0278, 0.1788], ["Mg", 0.7144, 0.4923, 0.8753], ["O", 0.9288, 0.6906, 0.0559], ["Mg", 0.5823, 0.1797, 0.6532], ["O", 0.1814, 0.7535, 0.0643], ["O", 0.8429, 0.2129, 0.4162], ["Mg", 0.1673, 0.6478, 0.9272], ["Mg", 0.3829, 0.4758, 0.4315], ["Mg", 0.6468, 0.4487, 0.4924], ["O", 0.2956, 0.4924, 0.5982], ["O", 0.5661, 0.1429, 0.8104], ["Si", 0.1408, 0.7953, 0.7615], ["O", 0.8717, 0.5039, 0.1319], ["Mg", 0.0378, 0.1092, 0.1009], ["O", 0.8081, 0.6843, 0.2854], ["O", 0.8523, 0.3405, 0.6139], ["O", 0.8311, 0.5596, 0.7861], ["Mg", 0.4848, 0.2211, 0.4163], ["O", 0.656, 0.6035, 0.9888], ["Mg", 0.7103, 0.2186, 0.309], ["Mg", 0.1429, 0.5028, 0.6679], ["Mg", 0.4968, 0.5462, 0.0059], ["Mg", 0.8461, 0.504, 0.3126], ["Mg", 0.9712, 0.2463, 0.2962], ["O", 0.9118, 0.7632, 0.5201], ["Mg", 0.8539, 0.9844, 0.1853], ["O", 0.2488, 0.8148, 0.851], ["O", 0.6887, 0.7109, 0.6175], ["O", 0.6522, 0.2766, 0.4946], ["O", 0.5499, 0.2544, 0.261], ["O", 0.2429, 0.1925, 0.7151], ["O", 0.2143, 0.5186, 0.8261], ["O", 0.4055, 0.7001, 0.6946], ["Mg", 0.225, 0.8854, 0.4287], ["Mg", 0.774, 0.6419, 0.1088], ["O", 0.4088, 0.0767, 0.3433], ["O", 0.7206, 0.3857, 0.2481], ["Si", 0.4075, 0.0123, 0.4665], ["O", 0.4805, 0.4845, 0.8359], ["Mg", 0.8971, 0.4091, 0.7737], ["O", 0.046, 0.749, 0.8461], ["O", 0.4523, 0.2985, 0.6851], ["O", 0.6932, 0.7955, 0.1314], ["O", 0.6214, 0.7666, 0.3524], ["O", 0.729, 0.0927, 0.1978], ["O", 0.0209, 0.8612, 0.2369], ["O", 0.1832, 0.3292, 0.0547], ["O", 0.5228, 0.0748, 0.0739], ["O", 0.5211, 0.4227, 0.1241], ["Mg", 0.2977, 0.3116, 0.609], ["O", 0.801, 0.9004, 0.3153], ["Mg", 0.2641, 0.1667, 0.3173], ["O", 0.1793, 0.1017, 0.0061], ["Mg", 0.245, 0.0274, 0.6892], ["Mg", 0.9746, 0.9268, 0.5938], ["Si", 0.6599, 0.1009, 0.0775], ["O", 0.4052, 0.8778, 0.434], ["O", 0.0292, 0.3186, 0.8178], ["O", 0.9762, 0.41, 0.3519], ["Mg", 0.209, 0.6354, 0.2918], ["O", 0.5382, 0.4544, 0.3625], ["O", 0.7026, 0.011, 0.9799], ["O", 0.3369, 0.2926, 0.4434], ["O", 0.6519, 0.3595, 0.7691], ["O", 0.1667, 0.6946, 0.6649], ["Si", 0.26, 0.2153, 0.043], ["Mg", 0.9013, 0.6845, 0.88], ["Mg", 0.7054, 0.8296, 0.7389], ["O", 0.7808, 0.5379, 0.4704], ["Mg", 0.0536, 0.6802, 0.5362], ["O", 0.043, 0.5271, 0.971], ["Mg", 0.8359, 0.6058, 0.6279], ["Mg", 0.2679, 0.9626, 0.9486], ["Mg", 0.1767, 0.3655, 0.4205], ["O", 0.0432, 0.9413, 0.4409], ["O", 0.5054, 0.0882, 0.5348], ["O", 0.286, 0.0201, 0.5304], ["Mg", 0.0832, 0.2289, 0.6842], ["Mg", 0.6529, 0.7789, 0.9638], ["Si", 0.7832, 0.2435, 0.5363], ["O", 0.3373, 0.7279, 0.23], ["Mg", 0.5311, 0.6542, 0.6028], ["O", 0.178, 0.7237, 0.4369], ["Mg", 0.2987, 0.6674, 0.5574], ["Si", 0.0632, 0.9786, 0.3105], ["Si", 0.5317, 0.4089, 0.728], ["O", 0.1144, 0.9116, 0.6975], ["Mg", 0.0321, 0.8262, 0.0735], ["Mg", 0.3946, 0.1822, 0.8041], ["O", 0.952, 0.9697, 0.0408], ["O", 0.1352, 0.2591, 0.2886], ["Si", 0.8522, 0.0848, 0.7079], ["Mg", 0.1403, 0.4052, 0.2087], ["O", 0.3307, 0.183, 0.1596], ["O", 0.8285, 0.9489, 0.7075], ["O", 0.382, 0.6687, 0.0109]]}, "run_times": ["r²SCAN and HSE06 on the channel in our DFT code, 2 runs (3 to 12 atoms): 10 to 58 s each on 16 vCPUs (AMD EPYC).", "melt, quench and vibrations of the glass with PET-MAD, 6 runs (132 atoms): 2,830 to 3,625 s each on 4 vCPUs (AMD EPYC).", "r²SCAN relaxation of the glass in our DFT code, 6 runs (132 atoms): 139 to 285 s each on 16 vCPUs (AMD EPYC, Intel Xeon).", "levels of the glass in our DFT code, once with HSE06 and twice with dielectric-dependent PBE0, 6 runs (132 atoms): 309 to 537 s each on 16 vCPUs (AMD EPYC, Intel Xeon).", "melt and quench of the film with PET-MAD, 16 runs (166 atoms): 2,121 to 3,254 s each on 4 vCPUs (AMD EPYC).", "relaxation of the sheet on the film with PET-MAD and D3, 16 runs (202 atoms): 334 to 892 s each on 4 vCPUs (AMD EPYC, Intel Xeon).", "r²SCAN+rVV10 relaxation of the stack in our DFT code, 16 runs (202 atoms): 70 to 158 s each on 16 vCPUs (AMD EPYC, Intel Xeon)."]}